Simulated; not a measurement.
{"formula": "SrRh6As4", "space_group": "P-6m2", "property": "plasma frequency and Fermi velocity", "method": {"name": "r²SCAN", "program": "The DFT code and BoltzTraP2 26.3.1", "known_error": "In our tests on 28 metals, its plasma frequencies missed the measured ones by 13% in the median and were mostly too high, most of all in the magnets Fe and FeSn, at 1.7 and 2.6 times the measured."}, "notes": ["BoltzTraP2 interpolated the bands from 666 irreducible k-points. The sums over the Fermi surface are at 300 K, without spin–orbit coupling. The plasma frequency is Drude's, unscreened. All electrons are taken to have one mean free path λ, which isn't calculated. Correlations that make electrons heavier are left out."], "values": {"plasma_frequency_eV": 3.07, "rms_fermi_velocity_1e5_m_per_s": 3.52, "resistivity_times_mean_free_path_1e-16_ohm_m2": 19.1, "lowest_plasma_frequency_eV": 3.05, "highest_plasma_frequency_eV": 3.08, "resistivity_times_mean_free_path_along_best_axis_1e-16_ohm_m2": 19.0, "resistivity_times_mean_free_path_along_worst_axis_1e-16_ohm_m2": 19.2}, "structure": {"cell": {"a": 7.242, "c": 3.837}, "sites": [["Sr", "1a", 0, 0, 0], ["Rh", "3j", 0.5347, 0.4653, 0], ["Rh", "3k", 0.2022, 0.7978, 0.5], ["As", "1c", "1/3", "2/3", 0], ["As", "3k", 0.8092, 0.1908, 0.5]], "relaxed_in": "r²SCAN", "starting_structure": "a measured one from the Crystallography Open Database"}, "ground_state": {"method": "r²SCAN", "program": "dft", "energy_above_hull_meV_per_atom": 15, "magnetic_order": "none"}, "notes_on_the_results": {"notes": ["The plasma frequency is 3.08 eV in the ab plane and 3.05 along c, with a root mean square of 3.07.", "The resistivity times λ is 19.2 × 10⁻¹⁶ Ω m² in the ab plane and 19.0 along c, with a harmonic mean of 19.1."]}, "run_times": {"this_property": ["r²SCAN single point with band energies (11 atoms, 360 k-points, bands at 56 k-points): 34 s on 4 vCPUs (AMD EPYC).", "r²SCAN single point with band energies, 6 runs (11 atoms, 360 k-points): from 10 s (bands at 108 k-points) to 32 s (bands at 666 k-points) on 16 vCPUs, summing to 2.1 min.", "BoltzTraP2, band interpolation and Boltzmann transport, 4 runs (11 atoms, 4 bands): from 4 s (56 irreducible k-points) to 6 s (666 irreducible k-points) on 4 vCPUs (AMD EPYC), summing to 18 s.", "Together these used 37 vCPU-minutes."]}}